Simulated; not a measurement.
{"formula": "Sr5SeS4", "space_group": "C2/m", "property": "point defect", "of": {"defect": "interstitial Sr"}, "method": {"name": "r²SCAN+rVV10 supercell at one k-point, searched from several starting structures in PBEsol, corrected for its size, and set against HSE06's band edges", "program": "VASP 6.6.1, with our DFT code for the band edges and the permittivity, and pydefect 0.10.1 for the correction"}, "notes": ["Charges from +2 to 0 were calculated, in a supercell of 50 atoms whose images lie 10.5 Å apart. There, at one mean-value k-point, away from Γ, VASP relaxed six defect structures with PBEsol, and then, with r²SCAN+rVV10, the best at each charge that the defect held. A relaxation stops, often at its first step in the second functional, once it is predicted to gain under 4 meV more in the first or 8 meV in the second, and that gain is counted. One that runs out of steps may have up to 50 meV left. The size correction (after Kumagai and Oba) uses a static permittivity of 10.3.", "Only its likeliest places were calculated, so a lower one may have been missed. Only the nearest neighbours are listed, so longer bonds may be left out. HSE06 often makes so wide a gap too narrow, by a few tenths of an eV or, in the widest, by over 2 eV, so levels may lie further from one edge or both than is given, and one just inside the true gap may be missed. The edges' error also passes into the formation energies of charged states, and of those with a shallow or localised carrier.", "The remaining notes are on the crystal's structure and ground state.", "The gap in r²SCAN+rVV10 is typically 20 to 30% too narrow, by our tests."], "caution": "Some of these results are doubtful; see the notes after them.", "values": {"host_band_gap_eV": 3.29, "stable_charges": [2, 0], "further_charges_may_be_stable": true, "transition_levels": [{"charges": "+2/0", "above_valence_band_eV": 3.04, "below_conduction_band_eV": 0.25}], "formation_energy_with_fermi_level_at_valence_band_top_eV": {"+2": -1.3, "0": 4.78}, "formation_energy_with_fermi_level_in_mid_gap_eV": 1.99, "growth_for_these_energies": {"favours_the_defect": "most", "chemical_potentials_from_elements_at_0_K_eV": {"Sr": 0.0}, "in_equilibrium_with": ["elemental Sr"]}, "opposite_growth": {"chemical_potentials_from_elements_at_0_K_eV": {"Sr": -4.78}, "in_equilibrium_with": ["elemental Se", "solid SrSe from the Materials Project"], "adds_to_formation_energy_eV": 4.77}}, "structure": {"cell": {"a": 14.216, "b": 4.285, "c": 10.502, "beta": 119.5}, "sites": [["Sr", "2a", 0, 0, 0], ["Sr", "4i", 0.2019, 0, 0.8045], ["Sr", "4i", 0.3969, 0, 0.6034], ["Se", "2c", 0, 0, 0.5], ["S", "4i", 0.2007, 0, 0.2981], ["S", "4i", 0.4008, 0, 0.0996]], "relaxed_in": "r²SCAN+rVV10", "starting_structure": "a calculated one from the Alexandria database"}, "ground_state": {"method": "r²SCAN+rVV10", "program": "our DFT code", "energy_above_hull_meV_per_atom": 5, "magnetic_order": "none"}, "notes_on_the_results": {"notes": ["Aligned by the mean electrostatic potential, HSE06's valence-band top lies 0.37 eV below r²SCAN+rVV10's, and its conduction-band bottom 0.21 eV above r²SCAN+rVV10's, whose gap is 2.71 eV with the supercell's settings. Unless it is said below, a deep level stays put while those edges move, so its depth changes by that edge's shift.", "The level (+2/0) takes more than one electron at once, but there the charge +1 lies 0.04 eV higher by a hydrogen-like estimate, so near that a negative U isn't shown. At a charge of 0 the electron has a wide orbital made of the band's own states, so that electron's energy is counted from the conduction-band bottom, and moves with it from r²SCAN to HSE06.", "At a charge of +2, it has 2 S at 2.68 Å, 2 Se at 2.77 Å and 4 Sr at 3.06 to 3.17 Å. At a charge of 0, it has 2 S at 2.69 Å, 2 Se at 2.79 Å and 4 Sr at 3.03 to 3.14 Å.", "These energies put the crystal 5 meV per atom above its competing phases of other formulas, which is within the functional's error, so it is taken as level with them, which narrows the chemical potentials' range or fixes them.", "No run was made at a negative charge, since the search stops where PBEsol shows no level of the defect's own for more electrons, so such a state isn't ruled out.", "With the Fermi level less than 0.65 eV above the valence-band top its energy is below zero, so it would form until it had pushed the Fermi level back."], "on_the_method": {"known_error": "This sort of defect wasn't checked systematically, but donors' levels deeper than 0.1 eV were 0.4 eV from measured ones on average, and anion vacancies' 0.6 eV; formation energies were 0.5 eV off for Schottky and Frenkel pairs, nearly all in halides, and a like calculation of neutral oxygen vacancies was 0.8 eV off."}}, "run_times": {"this_property": ["Our DFT code, r²SCAN single point, 2 runs (10 atoms): 6 s (36 k-points) and 16 s (144 k-points) on 4 vCPUs (AMD EPYC).", "Our DFT code, r²SCAN single point with band energies (10 atoms, 36 k-points, bands at 86 k-points): 8 s on 16 vCPUs (AMD EPYC).", "Our DFT code, r²SCAN single point with band energies (10 atoms, 36 k-points, bands at 33 k-points): 13 s on 4 vCPUs (AMD EPYC).", "Our DFT code, HSE06 single point with band energies (10 atoms, 36 k-points, bands at 1 k-point): 43 s on 16 vCPUs (Intel Xeon).", "Our DFT code, r²SCAN single point with band energies (10 atoms, 81 k-points, bands at 4 k-points): 12 s on 4 vCPUs (Intel Xeon).", "Our DFT code, r²SCAN DFPT Γ-point phonons, permittivity and Born charges with their ground state (10 atoms, 36 k-points, further k-points of its own for the field's response): 22 s on 16 vCPUs (Intel Xeon).", "pydefect, finite-size charge corrections, 5 runs: 2 to 3 s each on 4 vCPUs (AMD EPYC), summing to 11 s.", "Its runs, timed or not, include those on the perfect crystal, and any on an element, but not those behind its hull of competing phases."]}}